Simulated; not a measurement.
{"formula": "SrZrGeO5", "space_group": "C2/c", "property": "electric field gradients and quadrupole couplings", "method": {"name": "r²SCAN", "program": "dft", "known_error": "In our tests on 74 crystals, 83 quadrupole couplings of various elements lay typically 10% from the measured ones, and within 25% four times in five, though small ones can be far off."}, "notes": ["The gradients are for atoms at rest. Vzz is the tensor's principal value of largest size. A coupling is the size of eQVzz/h, for the isotope's tabulated quadrupole moment Q (Stone, IAEA, INDC(NDS)-0833, 2021). A site's number counts its element's sites in the structure's order.", "The remaining notes are on the crystal's structure and ground state.", "The gap in r²SCAN is typically 20 to 30% too narrow, by our tests."], "structure": {"cell": {"a": 6.985, "b": 9.364, "c": 7.526, "beta": 113.27}, "sites": [["Sr", "4e", 0, 0.3311, 0.25], ["Zr", "4a", 0, 0, 0], ["Ge", "4e", 0, 0.6822, 0.25], ["O", "4e", 0, 0.0754, 0.25], ["O", "8f", 0.1017, 0.2104, 0.6155], ["O", "8f", 0.184, 0.4344, 0.9128]], "relaxed_in": "r²SCAN", "starting_structure": "a calculated one from the Alexandria database"}, "values": {"sites": {"Sr": {"Vzz_1e21_V_per_m2": 11.6, "asymmetry": 0.61, "isotope": "87Sr", "quadrupole_coupling_size_MHz": 85.5, "highest_NQR_line_MHz": 13.8}, "Zr": {"Vzz_1e21_V_per_m2": -16.4, "asymmetry": 0.26, "isotope": "91Zr", "quadrupole_coupling_size_MHz": 69.9, "highest_NQR_line_MHz": 20.7}, "Ge": {"Vzz_1e21_V_per_m2": 2.13, "asymmetry": 0.74, "isotope": "73Ge", "quadrupole_coupling_size_MHz": 10.1, "highest_NQR_line_MHz": 1.6}, "O1": {"Vzz_1e21_V_per_m2": -1.54, "asymmetry": 0.11, "Vzz_axis": "along c", "isotope": "17O", "quadrupole_coupling_size_MHz": 0.955, "highest_NQR_line_MHz": 0.286}, "O2": {"Vzz_1e21_V_per_m2": 8.75, "asymmetry": 0.04, "Vzz_axis": "towards a neighbouring Ge", "isotope": "17O", "quadrupole_coupling_size_MHz": 5.42, "highest_NQR_line_MHz": 1.63}, "O3": {"Vzz_1e21_V_per_m2": 8.58, "asymmetry": 0.07, "Vzz_axis": "towards a neighbouring Ge", "isotope": "17O", "quadrupole_coupling_size_MHz": 5.31, "highest_NQR_line_MHz": 1.59}}}, "ground_state": {"method": "r²SCAN", "program": "dft", "energy_above_hull_meV_per_atom": 0, "magnetic_order": "none"}, "notes_on_the_results": {"notes": ["By Löwdin's projections, O1's p orbital along the axis of Vzz holds 1.65 electrons, and the two across it 1.67 each on average; O2's p orbital along the axis of Vzz holds 1.54 electrons, and the two across it 1.76 each on average; O3's p orbital along the axis of Vzz holds 1.54 electrons, and the two across it 1.76 each on average. These counts move charge from anions to cations, so they compare only between sites with like neighbours, and to about 0.03 electron. In our tests such counts followed large changes of a gradient, but not always those of about 10%."]}, "run_times": {"this_property": ["r²SCAN single point with electric field gradients (16 atoms, 180 k-points): 11 s on 16 vCPUs (AMD EPYC).", "r²SCAN single point (16 atoms, 180 k-points): 11 s on 16 vCPUs (AMD EPYC).", "Together these used 5.9 vCPU-minutes."]}}